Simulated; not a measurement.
{"formula": "C14H13NO6Zn", "space_group": "P-1", "property": "relaxed structure and formation energy", "method": {"name": "r²SCAN+rVV10", "program": "dft", "known_error": "On molecular and organic crystals with hydrogen in our tests, none with a Hubbard U, it put 14 formation energies 0.1 eV per atom below their measured enthalpies, and made volumes 5% too small, on average. Its competing phases and elements may have used any of our builds. Put on one zero, their energies agreed within 0.13 meV per atom in nine of ten, but about one magnetic run in fifty ended in another state."}, "notes": ["DFT took every step of the relaxation. No distortion of lower symmetry was looked for, except any that an order of spins or orbitals brings, so the crystal may be unstable against one.", "The hull is built from a list of measured and predicted phases of these elements, in the same method. Most of those were relaxed by a learned potential and then loosely by DFT, which in a few left the potential's cell as it was.", "The formation energy leaves out zero-point energy, which matters with so much hydrogen.", "An organic compound can lie far above the hull and still keep, since its bonds change only over high barriers.", "The groups are judged by their atoms' distances, and leave out bonds to metals.", "A label such as H1 counts that element's sites, in the structure's order.", "The formation energy is relative to N₂ molecules, H₂ molecules, hcp Zn, graphite and O₂ molecules.", "Our list of phases has no other structure of this formula, so none was compared.", "The gap in r²SCAN+rVV10 is typically 20 to 30% too narrow, by our tests."], "caution": "Some of these results are doubtful; see the notes after them.", "structure": {"cell": {"a": 8.028, "b": 9.517, "c": 10.097, "alpha": 105.7, "beta": 97.19, "gamma": 114.62}, "sites": [["N", "2i", 0.1128, 0.2411, 0.2788], ["H", "2i", 0.0003, 0.3742, 0.0226], ["H", "2i", -0.0404, 0.3314, 0.5388], ["H", "2i", 0.067, 1.0075, 0.6054], ["H", "2i", 0.1068, 0.1598, 0.7692], ["H", "2i", 0.128, 0.9897, 0.3355], ["H", "2i", 0.1085, 0.3691, 0.6768], ["H", "2i", 0.2328, 0.4659, 0.2511], ["H", "2i", 0.2717, 0.1057, 0.9413], ["H", "2i", 0.2975, 0.6916, 0.081], ["H", "2i", 0.2916, 0.6083, 0.84], ["H", "2i", 0.3029, 0.9185, 0.5364], ["H", "2i", 0.3774, 0.1883, 0.1706], ["H", "2i", 0.3476, 0.4703, 0.8352], ["Zn", "2i", 0.2785, 0.3435, 0.4832], ["C", "2i", 0.0154, 0.7112, 0.9217], ["C", "2i", 0.0168, 0.0308, 0.7006], ["C", "2i", 0.0222, 0.9193, 0.7777], ["C", "2i", 0.1172, 0.3408, 0.2056], ["C", "2i", 0.165, 0.8735, 0.9771], ["C", "2i", 0.1625, 0.9776, 0.9035], ["C", "2i", 0.3156, 0.9319, 0.1085], ["C", "2i", 0.363, 0.821, 0.1488], ["C", "2i", 0.3557, 0.6699, 0.5799], ["C", "2i", 0.4127, 0.0991, 0.1966], ["C", "2i", 0.4073, 0.9596, 0.6361], ["C", "2i", 0.4505, 0.847, 0.6764], ["C", "2i", 0.4457, 0.2475, 0.6896], ["C", "2i", 0.5008, 0.8747, 0.2755], ["O", "2i", 0.0554, 0.3004, 0.574], ["O", "2i", 0.2028, 0.6092, 0.4879], ["O", "2i", 0.2447, 0.5, 0.8466], ["O", "2i", 0.3645, 0.2078, 0.5583], ["O", "2i", 0.4408, 0.5847, 0.5976], ["O", "2i", 0.5182, 0.6248, 0.2106]], "relaxed_in": "r²SCAN+rVV10", "before_relaxation": {"source": "a measured one from the Crystallography Open Database", "space_group": "P-1", "cell": {"a": 8.214, "b": 9.741, "c": 10.49, "alpha": 107.35, "beta": 101.1, "gamma": 111.8}, "sites": [["N", "2i", 0.1154, 0.2383, 0.2994], ["H", "2i", 0.0046, 0.3485, 0.0499], ["H", "2i", 0.0325, 0.3926, 0.5769], ["H", "2i", 0.0601, 0.9989, 0.6098], ["H", "2i", 0.0952, 0.1352, 0.7528], ["H", "2i", 0.1093, 0.9915, 0.3476], ["H", "2i", 0.1602, 0.3857, 0.7043], ["H", "2i", 0.2173, 0.4372, 0.2677], ["H", "2i", 0.249, 0.0804, 0.9325], ["H", "2i", 0.2748, 0.7132, 0.0832], ["H", "2i", 0.322, 0.5826, 0.8954], ["H", "2i", 0.3287, 0.9314, 0.554], ["H", "2i", 0.3782, 0.1732, 0.1695], ["H", "2i", 0.3993, 0.4832, 0.88], ["Zn", "2i", 0.2982, 0.3525, 0.5037], ["C", "2i", 0.0068, 0.7201, 0.9033], ["C", "2i", 0.016, 0.0244, 0.6878], ["C", "2i", 0.0191, 0.9166, 0.7628], ["C", "2i", 0.1214, 0.3319, 0.2272], ["C", "2i", 0.1547, 0.8765, 0.9658], ["C", "2i", 0.1554, 0.9741, 0.8932], ["C", "2i", 0.3021, 0.9335, 0.1028], ["C", "2i", 0.342, 0.8226, 0.143], ["C", "2i", 0.3548, 0.6764, 0.5791], ["C", "2i", 0.403, 0.0972, 0.1944], ["C", "2i", 0.421, 0.9653, 0.6396], ["C", "2i", 0.4599, 0.8526, 0.6774], ["C", "2i", 0.4789, 0.2549, 0.6967], ["C", "2i", 0.4801, 0.8715, 0.2704], ["O", "2i", 0.099, 0.3368, 0.6031], ["O", "2i", 0.1966, 0.6198, 0.4962], ["O", "2i", 0.3026, 0.4895, 0.8922], ["O", "2i", 0.3808, 0.2134, 0.5699], ["O", "2i", 0.4423, 0.5914, 0.5881], ["O", "2i", 0.4596, 0.6096, 0.2056]]}}, "values": {"formation_energy_eV_per_atom": -0.451, "energy_above_hull_meV_per_atom": 145, "cohesive_energy_eV_per_atom": 5.08, "band_gap_eV": 3.27, "gap_is_direct": false, "least_direct_gap_eV": 3.29, "density_g_per_cm3": 1.82, "volume_Å3_per_atom": 9.28, "magnetic_order": "none", "covalent_groups_of_non_metals_per_formula_unit": {"C14H9NO4": 1, "H2O": 2}, "dimensions_of_bonding": 2, "is_polar": false, "nearest_neighbours_Å": {"H–O": 0.96, "H–C": 1.08, "C–O": 1.24, "N–C": 1.34, "C–C": 1.38, "Zn–O": 1.97}, "neighbours": {"N": "2 C at 1.34 and 1.35 Å (119° apart) and 1 Zn at 2.03 Å", "H1, H3, H4, H5, H7, H8, H9, H11 and H12": "1 C at 1.08 to 1.09 Å", "H2, H6 and H13": "1 O at 0.99 Å, facing 1 O at 1.64 to 1.71 Å (O–H···O 166 to 169°)", "H10": "1 O at 0.96 Å", "Zn": "4 O (3 at 1.97 to 2.05 and 1 at 2.39 Å) and 1 N at 2.03 Å [ZnO₄N trigonal bipyramid; 1 more O at 2.83 Å]", "C1, C6, C8, C10 and C11": "1 H at 1.08 Å and 2 C at 1.38 to 1.40 Å (C–C–C 119 to 121°)", "C2": "3 H at 1.09 Å and 1 C at 1.49 Å", "C3": "1 N at 1.35 Å and 2 C at 1.39 and 1.49 Å", "C4": "1 H at 1.08 Å, 1 N at 1.34 Å and 1 C at 1.38 Å (N–C–C 123°)", "C5, C7, C12 and C14": "3 C at 1.39 to 1.50 Å", "C9 and C13": "2 O at 1.24 to 1.29 Å (122 to 126° apart) and 1 C at 1.49 to 1.50 Å", "O1": "2 H at 0.99 Å (105° apart) and 1 Zn at 2.05 Å", "O2 and O6": "1 C at 1.24 Å", "O3": "2 H at 0.96 and 0.99 Å (105° apart)", "O4": "1 C at 1.28 Å and 1 Zn at 1.97 Å (C–O–Zn 124°)", "O5": "1 C at 1.29 Å and 2 Zn at 2.00 and 2.39 Å"}, "shortest_distances_of_other_pairs_Å": {"Zn–Zn": 3.46}, "lowest_mixture_of_other_formulas": [{"formula": "C", "share_of_atoms": 0.4}, {"formula": "H2O", "space_group": "R-3", "share_of_atoms": 0.343, "formation_energy_eV_per_atom": -1.067, "structure_is_from": "the Materials Project"}, {"formula": "NH3·H2O", "space_group": "Pbca", "share_of_atoms": 0.2, "formation_energy_eV_per_atom": -0.675}, {"formula": "ZnO", "space_group": "P6_3mc", "share_of_atoms": 0.057, "formation_energy_eV_per_atom": -1.665, "structure_is_from": "the Materials Project"}], "energy_above_that_mixture_meV_per_atom": 145}, "measured": ["Measured at an unlisted temperature: a = 8.214 Å, b = 9.741 Å, c = 10.490 Å, α = 107.35°, β = 101.10° and γ = 111.80° (Guo et al., Journal of Materials Chemistry A, 2017; COD 7236628). The relaxed volume is 7.0% smaller. In the measured cell, the relaxed fractional coordinates put the farthest atom 0.73 Å from its measured place."], "notes_on_the_results": {"notes": ["The crystal's relaxation moved far from the starting structure.", "Its volume ends 7% smaller than in the measured structure from which it began. The calculation leaves out thermal and zero-point expansion.", "Through its 1 N and 4 O, Zn shares an edge with 1 Zn. That count leaves out C.", "The strongest bonds, judged by their lengths, form layers and separate H₂O groups, and the shortest contact between those is H–O at 1.64 Å. That joins two of one kind of part, and not parts of different kinds. Between atoms other than H it is O–O at 2.62 Å.", "Started from a learned potential's guess instead, DFT ends with 44 of the 70 atoms over 0.15 Å from the places that are given, by up to 1.78 Å for H, in a cell that is strained by up to 4%. That is 184 meV lower for all 70 atoms together, though on another k-mesh.", "No moments survive from a start with parallel spins.", "The band gap is indirect, from Γ to the zone-boundary point k = (0, 0, 0.5). The least direct gap lies at Γ. Here k is in the reciprocal axes of the conventional cell."]}, "run_times": {"relaxation_and_ground_state": ["The learned potential PET-MAD, first guess at the structure, which DFT may not use (70 atoms): 1.9 min on 4 vCPUs (AMD EPYC).", "r²SCAN+rVV10 single point, 2 runs (70 atoms, 18 k-points, spin-polarised): 17 to 19 s each on 16 vCPUs (AMD EPYC).", "r²SCAN+rVV10 relaxation, 7 runs (70 atoms): from 16 s (18 k-points, 2 steps) to 69 s (18 k-points, 18 steps) on 16 vCPUs (AMD EPYC), summing to 4.0 min.", "r²SCAN+rVV10 single point with band energies, 2 runs (70 atoms, 18 k-points): 16 s (bands at 15 k-points) and 32 s (bands at 97 k-points) on 16 vCPUs (AMD EPYC).", "Together these used 95 vCPU-minutes."]}}